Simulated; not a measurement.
{"material": "P-62m TaN(10-11) on P6₃/mmc Nd(0001)", "family": "joints between two conductors", "design": {"substrate": "Nd", "film": "TaN", "fit": 1}, "method": "One abrupt interface between two stoichiometric slabs in vacuum, at 0 K, with the film strained to the substrate. Indices are on the axes of each space group's standard setting. Each crystal was relaxed beforehand in r²SCAN+rVV10 in VASP. The learned potential PET-MAD ranked its faces and endings, and with D3 chose the arrangement, and but for magnetic metals and some other magnets set the film's thinning and inner displacements and each slab's far face, which DFT holds as they are. r²SCAN+rVV10 in our DFT code (PAW, 480 eV, dipole correction) relaxed up to 6 Å on each side of the interface, and the same atoms of each slab alone, for up to three pairs of endings. The values are those of the pair with the highest work of separation less the cost of its two cuts, which is the potential's less what the bare slabs gain in DFT.", "check_against_measurements": {"summary": "The works were compared with published values for 30 pairs. The 6 pairs of solid elements, whose values rest on estimated surface energies, were 0.27 J/m² off (root mean square), but the 24 of a metal on a carbide, nitride or boride, mostly measured as liquid drops and then raised by 28% (the median by which the solid metals' calculated surface energies exceed their liquids' measured surface tensions), were 1.3 J/m² too high on average, and their differences hardly beat predicting none (1.15 against 1.26 J/m²). The work functions of 41 faces, nearly all of elements, were 0.31 eV off, and 0.11 eV too low on average. Works between other compounds, and the distance, are unchecked. About a fifth of the library was added after this comparison: most of its magnets, ordered alloys and semimetals, every crystal of over 24 atoms, and those with Pr, Nd or a noble gas.", "properties": {"work of separation": {"bar": "missed, with an error in a change of 1.18 J/m², against a bar of 0.45 and 1.44 for predicting no change", "least_change_taken_as_resolved": "1.45 J/m²"}, "contact potential": {"bar": "missed, with an error in a change of 0.41 eV, against a bar of 0.30 and 0.82 for predicting no change", "least_change_taken_as_resolved": "0.45 eV"}}}, "warnings": ["The 4f electrons of Nd are held in the core, as for a trivalent atom, by pslibrary's PAW files with an added f projector that was set by agreement with VASP.", "Nothing tests how far the two crystals would react in time, or whether this interface could be grown. Other faces, endings or oxygen contents can give very different values."], "caution": "Some of these results are doubtful; see the notes after them.", "substrate": {"formula": "Nd", "space_group": "P6_3/mmc", "lattice_lengths_A": [3.691, 3.691, 11.843], "face": "(0001)", "cells_in_the_ending": 1, "outer_planes_before_relaxing": "Nd, Nd at 3.0 Å", "bare_work_function_eV": 3.36}, "film": {"formula": "TaN", "space_group": "P-62m", "lattice_lengths_A": [5.193, 5.193, 2.905], "face": "(10-11)", "cells_in_the_ending": 1, "outer_planes_before_relaxing": "N, Ta at 0.6 Å, TaN at 1.0 Å, Ta at 1.4 Å", "on_the_relaxed_bare_face": "each element's outermost atom lies at a depth of 0.0 Å for N and 0.5 Å for Ta", "note": "The lattice lengths are the unstrained crystal's, and the bare levels the strained film's.", "bare_work_function_eV": 4.09}, "fit": "5 cells of TaN(10-11) on 12 of Nd(0001), with [1-10-1] along [5-4-10], in 141.6 Å² and 198 atoms; the film is strained by +3.4% and −1.5% in the plane and −0.3% along its normal", "values": {"work_of_separation_J_per_m2": 2.98, "shortest_distance_across_A": 2.26, "contact_potential_eV": 0.73}, "standard_errors": {}, "definitions": {"work_of_separation_J_per_m2": "The energy to part the interface into two relaxed slabs, with the film still strained.", "shortest_distance_across_A": "The shortest distance between an atom of the substrate and one of the film.", "contact_potential_eV": "The film's work function less the substrate's, on the bare faces that join."}, "search": ["the learned potential PET-MAD, with D3's dispersion, relaxed 32 placings, and has a work of separation of 2.92 J/m² for this one", "Nd ends, before relaxing and in one cell of its face, in Nd, Nd at 3.0 Å", "TaN ends, before relaxing and in one cell of its face, in N, Ta at 0.6 Å, TaN at 1.0 Å, Ta at 1.4 Å", "the potential has no spin, and was given La in place of Nd"], "other_endings": [], "bonding": "shortest distance across 2.26 Å (N–Nd, the film's atom first); contacts within 1.17 times their covalent radii and 0.7 Å of both atoms' shortest: N–Nd 12.0 per nm² at 2.26–2.92 Å, Ta–Nd 11.3 per nm² at 2.98–3.44 Å", "structure": {"cell_A": [[-1.845, 9.589, 0.0], [-14.763, 0.0, 0.0], [0.0, 0.0, 35.84]], "symbols": "Nd Nd Nd Nd Nd Nd Nd Nd Nd Nd Nd Nd Nd Nd Nd Nd Nd Nd Nd Nd Nd Nd Nd Nd Nd Nd Nd Nd Nd Nd Nd Nd Nd Nd Nd Nd Nd Nd Nd Nd Nd Nd Nd Nd Nd Nd Nd Nd N Ta Ta N Ta N N Ta Ta N Ta N N Ta Ta N Ta N N Ta Ta N Ta N N Ta Ta N Ta N N Ta Ta N Ta N N Ta Ta N Ta N N Ta Ta N Ta N N Ta Ta N Ta N N Ta Ta N Ta N N Ta Ta N Ta N N Ta Ta N Ta N N Ta Ta N Ta N N Ta Ta N Ta N N Ta Ta N Ta N N Ta Ta N Ta N N Ta Ta N Ta N N Ta Ta N Ta N N Ta Ta N Ta N N Ta Ta N Ta N N Ta Ta N Ta N N Ta Ta N Ta N N Ta Ta N Ta N N Ta Ta N Ta N N Ta Ta N Ta N", "substrate_atoms": 48, "positions_from_the_learned_potential_A": [[-11.06, 2.12, 6.8], [-12.9, 9.58, 9.62], [-8.99, 0.97, 12.73], [-11.48, 9.23, 16.02], [-12.91, 5.32, 6.8], [-12.9, 3.19, 9.62], [-11.41, 4.05, 12.37], [-13.19, 3.41, 16.03], [-14.75, 8.51, 6.8], [-14.75, 6.38, 9.62], [-13.05, 7.68, 12.47], [-14.38, 7.36, 15.72], [-7.37, 2.12, 6.8], [-9.21, 9.58, 9.62], [-5.51, 1.03, 12.42], [-7.99, 8.85, 15.75], [-9.22, 5.32, 6.8], [-9.21, 3.19, 9.62], [-7.78, 4.24, 12.67], [-9.91, 3.2, 15.76], [-11.06, 8.51, 6.8], [-11.06, 6.38, 9.62], [-9.2, 7.38, 12.62], [-11.01, 6.25, 15.23], [-3.68, 2.12, 6.8], [-5.52, 9.58, 9.62], [-1.72, 1.3, 12.83], [-3.79, 1.23, 16.05], [-5.52, 5.32, 6.8], [-5.52, 3.19, 9.62], [-3.97, 4.46, 12.93], [-6.59, 2.64, 15.18], [-7.37, 8.51, 6.8], [-7.37, 6.38, 9.62], [-5.78, 7.7, 12.79], [-7.46, 5.48, 16.05], [-14.75, 2.12, 6.8], [-16.59, 9.58, 9.62], [-12.65, 0.88, 13.04], [-0.49, 1.1, 15.76], [-1.83, 5.32, 6.8], [-1.83, 3.19, 9.62], [-14.82, 4.33, 12.92], [-2.07, 4.38, 15.42], [-3.68, 8.51, 6.8], [-3.68, 6.38, 9.62], [-1.99, 7.56, 12.79], [-3.68, 7.47, 15.49], [-10.12, 8.96, 29.04], [-7.79, 1.21, 28.45], [-8.17, 4.8, 28.16], [-9.66, 6.14, 28.28], [-10.54, 2.24, 27.83], [-8.49, 2.94, 27.31], [-7.21, 0.4, 26.69], [-6.68, 2.46, 26.17], [-9.0, 0.08, 25.77], [-10.39, 1.6, 25.79], [-9.38, 3.47, 25.39], [-7.38, 4.03, 24.83], [-9.81, 5.36, 24.29], [-11.11, 1.67, 23.75], [-7.87, 1.21, 23.33], [-9.26, 2.72, 23.35], [-8.28, 4.61, 22.94], [-9.97, 9.0, 22.41], [-8.71, 6.49, 21.85], [-9.99, 2.79, 21.3], [-6.77, 2.35, 20.86], [-8.16, 3.86, 20.91], [-10.87, 9.57, 20.5], [-7.03, 0.52, 19.98], [-9.48, 1.87, 19.43], [-8.84, 4.0, 18.85], [-9.43, 7.28, 18.39], [-10.75, 8.85, 18.47], [-7.9, 1.2, 18.14], [-9.66, 5.41, 17.4], [-6.43, 5.12, 29.04], [-5.94, 6.96, 28.45], [-4.48, 0.96, 28.16], [-5.96, 2.31, 28.28], [-8.69, 7.99, 27.83], [-6.65, 8.69, 27.31], [-5.37, 6.15, 26.69], [-4.84, 8.21, 26.17], [-7.16, 5.83, 25.77], [-8.54, 7.35, 25.79], [-7.53, 9.22, 25.39], [-3.69, 0.2, 24.83], [-6.12, 1.52, 24.29], [-9.26, 7.43, 23.75], [-6.02, 6.97, 23.33], [-7.41, 8.47, 23.35], [-4.59, 0.77, 22.95], [-6.27, 5.17, 22.41], [-5.02, 2.66, 21.86], [-8.16, 8.54, 21.31], [-4.92, 8.11, 20.92], [-4.48, 0.02, 20.93], [-7.17, 5.74, 20.51], [-5.15, 6.29, 20.01], [-7.67, 7.63, 19.44], [-5.19, 0.16, 18.89], [-5.73, 3.42, 18.43], [-7.0, 5.02, 18.5], [-6.05, 7.03, 18.22], [-5.97, 1.57, 17.41], [-15.66, 7.04, 29.04], [-15.17, 8.88, 28.45], [-13.71, 2.88, 28.16], [-15.19, 4.22, 28.28], [-1.31, 0.32, 27.83], [-14.03, 1.02, 27.31], [-14.6, 8.07, 26.69], [-12.22, 0.54, 26.17], [-1.62, 7.75, 25.77], [-3.0, 9.27, 25.79], [-14.92, 1.55, 25.39], [-12.92, 2.12, 24.83], [-15.35, 3.44, 24.29], [-3.73, 9.34, 23.75], [-15.25, 8.88, 23.33], [-14.79, 0.8, 23.35], [-13.81, 2.69, 22.94], [-15.49, 7.08, 22.41], [-14.23, 4.57, 21.86], [-0.77, 0.88, 21.33], [-12.3, 0.43, 20.89], [-13.69, 1.94, 20.93], [-1.62, 7.65, 20.52], [-14.39, 8.2, 19.99], [-2.08, 9.54, 19.51], [-14.39, 2.06, 18.88], [-14.94, 5.34, 18.44], [-1.46, 6.91, 18.46], [-15.3, 8.89, 18.21], [-15.23, 3.51, 17.43], [-2.74, 1.29, 29.04], [-2.25, 3.13, 28.45], [-2.63, 6.71, 28.16], [-4.12, 8.06, 28.28], [-5.0, 4.16, 27.83], [-2.96, 4.85, 27.31], [-1.68, 2.32, 26.69], [-1.15, 4.37, 26.17], [-3.47, 2.0, 25.77], [-4.85, 3.52, 25.79], [-3.84, 5.39, 25.39], [-1.85, 5.95, 24.83], [-4.27, 7.27, 24.29], [-5.57, 3.59, 23.75], [-2.33, 3.13, 23.33], [-3.72, 4.64, 23.35], [-2.74, 6.52, 22.94], [-2.58, 1.33, 22.42], [-3.16, 8.4, 21.87], [-4.46, 4.71, 21.3], [-1.22, 4.26, 20.89], [-2.62, 5.76, 20.91], [-3.49, 1.92, 20.53], [-1.47, 2.43, 20.02], [-3.96, 3.8, 19.41], [-3.29, 5.91, 18.87], [-3.84, 9.26, 18.52], [-3.38, 1.18, 18.54], [-2.33, 3.07, 18.21], [-4.14, 7.44, 17.72], [-11.97, 3.2, 29.04], [-11.48, 5.05, 28.45], [-11.86, 8.63, 28.16], [-11.5, 0.39, 28.28], [-14.23, 6.07, 27.83], [-12.18, 6.77, 27.31], [-10.91, 4.24, 26.69], [-10.37, 6.29, 26.17], [-12.69, 3.91, 25.77], [-14.08, 5.44, 25.79], [-13.07, 7.31, 25.39], [-11.07, 7.87, 24.83], [-13.5, 9.19, 24.29], [-14.8, 5.51, 23.75], [-11.56, 5.05, 23.33], [-12.95, 6.56, 23.35], [-11.97, 8.44, 22.94], [-11.8, 3.25, 22.41], [-10.54, 0.73, 21.86], [-13.68, 6.63, 21.3], [-10.46, 6.18, 20.87], [-11.85, 7.68, 20.9], [-12.7, 3.82, 20.51], [-10.68, 4.35, 19.99], [-13.17, 5.7, 19.43], [-12.55, 7.8, 18.84], [-11.26, 1.52, 18.45], [-12.58, 3.08, 18.49], [-11.57, 5.01, 18.18], [-13.42, 9.26, 17.52]], "relaxed_positions_A": [[-11.06, 2.12, 6.8], [-12.9, 9.58, 9.62], [-9.13, 1.0, 12.54], [-11.65, 9.25, 15.98], [-12.91, 5.32, 6.8], [-12.9, 3.19, 9.62], [-11.17, 4.06, 12.43], [-13.3, 3.38, 15.99], [-14.75, 8.51, 6.8], [-14.75, 6.38, 9.62], [-12.91, 7.48, 12.49], [-14.03, 7.11, 15.73], [-7.37, 2.12, 6.8], [-9.21, 9.58, 9.62], [-5.48, 0.93, 12.44], [-8.2, 8.78, 15.77], [-9.22, 5.32, 6.8], [-9.21, 3.19, 9.62], [-7.63, 4.35, 12.5], [-9.92, 3.02, 15.81], [-11.06, 8.51, 6.8], [-11.06, 6.38, 9.62], [-9.17, 7.47, 12.43], [-10.8, 6.13, 15.2], [-3.68, 2.12, 6.8], [-5.52, 9.58, 9.62], [-1.86, 1.18, 12.6], [-3.77, 0.9, 16.04], [-5.52, 5.32, 6.8], [-5.52, 3.19, 9.62], [-3.93, 4.32, 12.51], [-6.46, 2.58, 15.24], [-7.37, 8.51, 6.8], [-7.37, 6.38, 9.62], [-5.52, 7.45, 13.05], [-7.51, 5.37, 16.04], [-14.75, 2.12, 6.8], [-16.59, 9.58, 9.62], [-12.86, 0.96, 12.88], [-0.48, 0.93, 15.82], [-1.83, 5.32, 6.8], [-1.83, 3.19, 9.62], [-14.76, 4.33, 12.64], [-2.17, 3.98, 15.32], [-3.68, 8.51, 6.8], [-3.68, 6.38, 9.62], [-1.88, 7.45, 12.52], [-2.7, 7.15, 16.02], [-10.2, 8.9, 28.98], [-7.86, 1.15, 28.39], [-8.25, 4.73, 28.1], [-9.73, 6.08, 28.22], [-10.62, 2.18, 27.77], [-8.57, 2.87, 27.25], [-7.29, 0.34, 26.63], [-6.76, 2.4, 26.11], [-9.08, 0.02, 25.71], [-10.46, 1.54, 25.73], [-9.46, 3.41, 25.33], [-7.46, 3.97, 24.77], [-9.89, 5.3, 24.23], [-11.19, 1.61, 23.69], [-7.95, 1.15, 23.27], [-9.33, 2.66, 23.29], [-8.36, 4.55, 22.88], [-10.05, 8.94, 22.34], [-8.78, 6.44, 21.81], [-10.07, 2.74, 21.24], [-6.84, 2.29, 20.83], [-8.24, 3.8, 20.86], [-10.95, 9.52, 20.44], [-7.12, 0.47, 19.93], [-9.55, 1.81, 19.39], [-8.93, 3.92, 18.8], [-9.48, 7.24, 18.32], [-10.85, 8.79, 18.43], [-7.99, 1.12, 18.06], [-9.72, 5.32, 17.38], [-6.51, 5.06, 28.98], [-6.02, 6.9, 28.39], [-4.56, 0.9, 28.1], [-6.04, 2.24, 28.22], [-8.77, 7.93, 27.77], [-6.72, 8.63, 27.25], [-5.45, 6.09, 26.63], [-4.91, 8.15, 26.11], [-7.24, 5.77, 25.71], [-8.62, 7.29, 25.73], [-7.61, 9.16, 25.33], [-3.77, 0.14, 24.77], [-6.2, 1.46, 24.23], [-9.34, 7.37, 23.69], [-6.1, 6.91, 23.27], [-7.49, 8.41, 23.29], [-4.67, 0.72, 22.89], [-6.36, 5.1, 22.34], [-5.09, 2.6, 21.81], [-8.25, 8.49, 21.25], [-5.0, 8.04, 20.88], [-4.57, -0.04, 20.89], [-7.25, 5.69, 20.44], [-5.26, 6.24, 19.95], [-7.74, 7.57, 19.41], [-5.28, 0.07, 18.85], [-5.8, 3.35, 18.37], [-7.09, 4.96, 18.46], [-6.14, 7.0, 18.12], [-6.02, 1.46, 17.39], [-15.74, 6.98, 28.98], [-15.24, 8.82, 28.39], [-13.78, 2.82, 28.1], [-15.27, 4.16, 28.22], [-1.39, 0.26, 27.77], [-14.11, 0.96, 27.25], [-14.67, 8.01, 26.63], [-12.3, 0.48, 26.11], [-1.7, 7.69, 25.71], [-3.08, 9.21, 25.73], [-14.99, 1.49, 25.33], [-13.0, 2.06, 24.77], [-15.42, 3.38, 24.23], [-3.8, 9.28, 23.69], [-15.33, 8.82, 23.27], [-14.87, 0.74, 23.29], [-13.89, 2.64, 22.89], [-15.58, 7.01, 22.35], [-14.31, 4.52, 21.81], [-0.84, 0.82, 21.27], [-12.38, 0.37, 20.85], [-13.77, 1.88, 20.88], [-1.71, 7.59, 20.46], [-14.48, 8.14, 19.93], [-2.13, 9.48, 19.46], [-14.48, 1.98, 18.84], [-15.02, 5.3, 18.33], [-1.62, 6.85, 18.43], [-15.38, 8.79, 18.09], [-15.32, 3.39, 17.39], [-2.82, 1.22, 28.98], [-2.33, 3.07, 28.39], [-2.71, 6.65, 28.1], [-4.2, 8.0, 28.22], [-5.08, 4.1, 27.77], [-3.03, 4.79, 27.25], [-1.76, 2.26, 26.63], [-1.22, 4.31, 26.11], [-3.54, 1.93, 25.71], [-4.93, 3.46, 25.73], [-3.92, 5.33, 25.33], [-1.92, 5.89, 24.77], [-4.35, 7.21, 24.23], [-5.65, 3.53, 23.69], [-2.41, 3.07, 23.27], [-3.8, 4.58, 23.29], [-2.82, 6.47, 22.88], [-2.67, 1.26, 22.35], [-3.23, 8.35, 21.83], [-4.55, 4.65, 21.24], [-1.3, 4.2, 20.84], [-2.71, 5.7, 20.87], [-3.57, 1.85, 20.46], [-1.55, 2.37, 19.95], [-4.03, 3.73, 19.36], [-3.42, 5.82, 18.85], [-3.89, 9.18, 18.48], [-3.46, 1.08, 18.5], [-2.43, 2.97, 18.12], [-4.24, 7.35, 17.66], [-12.05, 3.14, 28.98], [-11.55, 4.99, 28.39], [-11.94, 8.57, 28.1], [-11.58, 0.33, 28.22], [-14.31, 6.01, 27.77], [-12.26, 6.71, 27.25], [-10.98, 4.18, 26.63], [-10.45, 6.23, 26.11], [-12.77, 3.85, 25.71], [-14.15, 5.38, 25.73], [-13.15, 7.25, 25.33], [-11.15, 7.81, 24.77], [-13.58, 9.13, 24.23], [-14.88, 5.45, 23.69], [-11.64, 4.99, 23.27], [-13.02, 6.5, 23.29], [-12.05, 8.39, 22.88], [-11.89, 3.19, 22.34], [-10.62, 0.68, 21.81], [-13.77, 6.56, 21.23], [-10.53, 6.13, 20.83], [-11.94, 7.62, 20.86], [-12.79, 3.78, 20.44], [-10.77, 4.31, 19.92], [-13.26, 5.64, 19.36], [-12.65, 7.73, 18.8], [-11.32, 1.49, 18.38], [-12.69, 3.02, 18.45], [-11.66, 4.93, 18.08], [-13.48, 9.18, 17.5]], "largest_force_eV_per_A": 0.072}, "notes_on_the_results": {"warnings": ["The joined cell has rearranged, moving an atom of Nd in Nd by 1.3 Å, and another search could end elsewhere."]}, "run_times": ["structure search with the learned potential PET-MAD and D3 (198 atoms): 428 s on 16 vCPUs (AMD EPYC).", "r²SCAN+rVV10 relaxation of a slab in our DFT code, 2 runs (150 to 198 atoms): 340 to 2,894 s each on 16 vCPUs (Intel Xeon).", "r²SCAN+rVV10 single point of a slab in our DFT code, 2 runs (150 to 198 atoms): 103 to 583 s each on 16 vCPUs (Intel Xeon).", "r²SCAN+rVV10 relaxation of a slab in our DFT code (48 atoms): 1,012 s on 16 vCPUs (Intel Xeon).", "r²SCAN+rVV10 single point of a slab in our DFT code (48 atoms): 223 s on 16 vCPUs (Intel Xeon)."]}